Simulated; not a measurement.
{"title": "A matched pair for the selective deposition of Ru: Ru(EtCp)₂, with BuSH as the inhibitor, on W(110) and on SiOCH", "precursor": "Ru(EtCp)₂ [bis(ethylcyclopentadienyl)ruthenium]", "inhibitor": "BuSH [butanethiol]", "co-reactant": "H₂ [hydrogen]", "series": ["Selective deposition: Ru(EtCp)₂ [bis(ethylcyclopentadienyl)ruthenium], after BuSH [butanethiol], on two surfaces. The first is each member in turn, and the second is methylated amorphous SiO₂ (a model of SiOCH), with 2.8 Si–CH₃ and 1.4 OH per nm²", "Selective deposition: Ru(EtCp)₂ [bis(ethylcyclopentadienyl)ruthenium], after each inhibitor, on two surfaces. The first is bare W(110), and the second is methylated amorphous SiO₂ (a model of SiOCH), with 2.8 Si–CH₃ and 1.4 OH per nm²"], "method": "Plane-wave PAW DFT, on periodic slabs. Learned potentials quenched any glass and proposed the poses and paths, and r²SCAN+rVV10 refined the lowest, so it gives the structures, bond lengths and charges. The other functionals' energies are single points on those structures, with hybrids only where the slab has a gap. A lower pose or path may exist, and only a few sorts of first reaction were searched. On a layer those were up to three sorts at what is left of the surface, and one attack on the inhibitor.", "known_errors": "Such calculations failed our test of whether they predict a measured selectivity. A kinetic rule, which we fixed beforehand, turned their energies into a call of growth on one surface, on the other, or with no selectivity. It was right for 22 of 50 published cases (44%), where always saying “no selectivity” is right for 25. Of the 25 selective cases it got 6 and had 3 backwards, and it called 9 of the other 25 selective. Where all the functionals agreed it was right for 19 of 38. On 24 further cases it got 11, as does that same guess. This tests the slabs, the energies and that rule together, and says nothing of any one energy's accuracy. The simpler comparisons of rates that are given here weren't tested themselves, and neither they nor the methods' agreement should be read as a forecast of whether or where a film grows. Each surface is one small, ideal patch, which is taken to stay as it is. A rate is that of the most reactive site that was found, however scarce, so a face with few such sites can seem as reactive as one with many. Steps, grain boundaries, dirt, later reactions, the precursor's decomposition in the gas and the growth of nuclei are left out, so a ratio of first steps' rates isn't a film's selectivity. This method's transition states missed our check against measurements: r²SCAN+rVV10 put 18 of 19, mostly of small molecules on silicon and metals, lower against the gas than experiments do, and was off by 0.38 eV on average (76% of their mean size, or 3.7 decades in a rate at 250 °C), and rev-vdW-DF2 by 0.30 eV (59%). A second check judged r²SCAN+rVV10's mean errors by pass marks that we fixed beforehand. Its measurements are mostly of small molecules, and its desorptions mostly of weakly bound ones, near 200 K. The 55 free-energy barriers to desorption from metals were 22% off, mostly too high, which passes, but is no better than guessing one value for all (rev-vdW-DF2 was 30% off, mostly too low, and misses). Without Au and Ag r²SCAN+rVV10's error is 32%, which would miss. The 31 on bare oxides and graphite were 18% off, which passes (rev-vdW-DF2 was 29% off, and misses). The 20 prefactors of desorption were 1.5 decades off, mostly too high, which only just passes, but is no better than guessing one value for all. The 16 free-energy barriers to a first reaction on metals were 26% off, mostly too low, which misses (rev-vdW-DF2 was 26% off, mostly too low, and misses). The 14 free-energy barriers to a layer's decomposition on metals were 51% off, mostly too high, which misses, and is no better than guessing one value for all (rev-vdW-DF2 was 50% off, and misses). The worst was four times too high, in a perfect layer that left its fragments no free site, and 3 more layers gave no value. The 10 chances that a precursor reacts at a collision were 4.2 decades off, too high in 8, which misses, and is no better than guessing one value for all (rev-vdW-DF2 was 4.0 decades off, too high in 8, and misses). About half of those references are our estimates from the dose that saturates a face, whereas the calculation is for its best site. The 12 chances that H₂ or CH₄ reacts at a collision with a metal were 1.6 decades off, too high in 12, which passes (rev-vdW-DF2 was 1.0 decades off, too high in 10, and passes). The 43 full layers' densities were 27% off, which misses. On metals the outcome was right for 42 of 43 molecules that react on heating, and 18 of 27 that leave whole, which misses. Another 5 of its slowest cases hadn't ended. No rate was checked for a precursor of Mo, Ru or Hf, on a native oxide, or for any precursor on a layer. The SiOCH slab may not be in its lowest form. ", "definitions": "Energies are electronic ones, in eV, with no zero-point term. A binding energy, a top and a reaction energy count from the surface and the molecule apart, and are negative where they lie lower. A reaction's top is its highest saddle, or what stands in for one, and its products may lie higher still. Its barrier is that top above the whole molecule's bound state, as it's given. No barrier was searched between that state and the gas or a path's start, so the desorption barrier is taken as the binding's size. A reaction's values are those of the site where its path was followed, and its product may lie lower at another. A table of the fastest reaction's rates takes each method's own fastest at each temperature. But on a layer each reaction's way in from the gas was followed too, and gives the top where it's the harder step. A layer's loss counts from the intact layer, with any co-reactant apart. It's that of one of the better-held molecules, so a weaker one may go sooner, and the last ones later. A method that has no value for it is given r²SCAN+rVV10's in the fates. Those and the uptakes are a freshly dosed layer's, before any co-reactant. A star marks what is bound to the surface, and ·H a molecule or ligand that has taken up a hydrogen.", "rates": {"about": "Rates are by transition-state theory, from each named method's energies on r²SCAN+rVV10's structures, with a value for each temperature. The spread is the range of the methods' logarithms. rev-vdW-DF2 and optB88-vdW are close kin, so their agreement shows little. Gases are ideal, with their translation, rigid rotation, symmetry number and spin. Calculated vibrations are r²SCAN+rVV10's harmonic ones, of the whole molecule and of the surface's light atoms that it engages. A small imaginary one counts as real, and any under 50 cm⁻¹ is raised to that. Estimated vibrations come from a rule of ours, which turns a gas's rigid motions into soft vibrations and is fitted to calculated ones, so their prefactors are only typical ones. On 919 calculated states, most of them outside that fit, it misses the free energy's thermal part by 12% on average (about 13-fold in a rate at 280 °C), and by far more with bulky ligands, so it's shifted to match a like calculated state where there is one. For a bulky precursor that is bonded or reacting on an insulator's layer, that shift instead comes from fits of ours to how tightly its structure is held, made on about 4,000 calculated states. With each face left out in turn, they miss those states' thermal part by 5% on average (about threefold in a rate at 250 °C). They're less sure in the most crowded states, and at a top that is no saddle. On a conductor's layer the same fits are used, and are less sure, since they were made on insulators. They're corrected there by half of their mean miss on the clean face, for that precursor or else for others. Every site is taken to cover 0.2 nm², to match the calculated one, to ignore its neighbours and to trap each molecule that strikes it while it's empty. Desorption follows from that by detailed balance. “At once” marks a constant over kT/h, about 10¹³ s⁻¹, where this theory fails and no spread is given. A reaction's rate is how fast an unreacted site is converted for good, if that were its only reaction. A product can fall back until its by-product leaves, or until a further step uses it up, which is assumed to take a second. Only the time that a site spends unreacted is counted, so a rate can exceed that step's. A reaction with no barrier, whose product lies below the bound molecule, is taken straight from the gas, with no wait as that molecule, so its rate is an upper limit. A layer's group that leaves as a molecule counts as lost only once it's in the gas. An H atom that splits off an arriving molecule on a metal is assumed not to return. The rate includes the wait for a molecule, so it can't exceed the collisions, and methods that all reach that limit may still differ on the barrier. Tunnelling, other conformers and a weakly bound molecule's free gliding are left out, so the spread isn't the whole error. These are single steps on an ideal face, and not rates of growth.", "celsius": [150, 250, 350], "pressures_Pa": {"precursor": 10, "inhibitor": 100, "co-reactant": 100}}, "surfaces": {"W(110)": {"is": "bare W(110)", "work_function_eV": {"r²SCAN+rVV10": 4.99}}, "SiOCH": {"is": "methylated amorphous SiO₂ (a model of SiOCH), with 2.8 Si–CH₃ and 1.4 OH per nm²", "note": "This is one patch of 1.5 nm² of one glass, whose sites differ from each other and from other patches'. It has strained small rings, and hollows about 5 Å deep. Its methyls are all on top, where a real low-k film also has them inside, and often pores.", "slab's_band_edges_from_the_vacuum_eV": {"r²SCAN+rVV10": {"highest_filled": -7.73, "lowest_empty": -1.43}, "HSE06-D3(BJ)": {"highest_filled": -8.57, "lowest_empty": -1.24}}}}, "precursor_on_the_clean_surfaces": {"W(110)": {"cell": "1.13 nm², 64 atoms before the gas, 3×3 k-points and 510 eV", "doubts": ["Some of these results are doubtful; see the notes after them."], "whole_molecule": {"held_by": "4 bonds between its Ru and the face's W and 10 bonds between its C and the face's W", "shortest_distances_Å": {"its Ru to the face's W": 2.47, "its C to the face's W": 2.15}, "its_most_stretched_bond": "Ru–C, by 53%", "bader_charge_of_the_bound_molecule_e": -2.19, "binding_energy_eV": {"r²SCAN+rVV10": -4.36, "rev-vdW-DF2": -3.82, "optB88-vdW": -3.54, "spread": "0.82 eV (19%)"}, "vibrations": "calculated"}, "fastest_reaction_by_r²SCAN+rVV10_at_250_C": {"equation": "Ru(EtCp)₂ → C₁₄H₁₇Ru* + H*, by C–H scission", "doubts": ["Some of these results are doubtful; see the notes after them."], "sort": "scission of one of its C–H bonds", "lengths_at_its_top_Å": {"C–H, parting": 1.49}, "bader_charge_of_the_gas's_atoms_at_its_end_e": -2.66, "vibrations": "calculated", "log10_prefactor_per_second_at_250_C": 13.3, "notes_on_the_results": {"doubts": ["On its path the molecule comes near its periodic image, so the values include that contact."]}}, "other_reactions": [{"equation": "Ru(EtCp)₂ → Ru(EtCp)* + EtCp*", "doubts": ["Some of these results are doubtful; see the notes after them."], "notes_on_the_results": {"doubts": ["At 250 °C its product mostly falls back.", "One of its bonds parts where no saddle was located, so its saddle is that of another stage.", "On its path the molecule comes near its periodic image, so the values include that contact."]}}], "notes_on_the_results": {"doubts": ["The bound molecule comes within 2.7 Å of its periodic image, so its energy includes that contact.", "The bound molecule has a bond far longer than in the gas (Ru–C, by 53%), so it's only loosely called whole. Its binding, and the barriers that count from it, are those of a molecule that has already opened or partly come apart."]}}, "SiOCH": {"cell": "1.45 nm², 109 atoms before the gas, 1×1 k-points and 540 eV", "whole_molecule": {"held_by": "no bond or hydrogen bond, going by distances", "shortest_distances_Å": {"its C to the face's H": 2.1}, "bader_charge_of_the_bound_molecule_e": 0.03, "binding_energy_eV": {"r²SCAN+rVV10": -0.84, "rev-vdW-DF2": -0.77, "optB88-vdW": -1.1, "HSE06-D3(BJ)": -0.97, "ωB97M-V": -0.9, "spread": "0.33 eV (39%)"}, "vibrations": "calculated", "desorption": {"log10_prefactor_per_second_at_250_C": 17.3, "log10_rate_constant_per_second": {"r²SCAN+rVV10": [8.6, 10.3, 11.4], "rev-vdW-DF2": [9.3, 10.9, 11.9], "optB88-vdW": [5.5, 7.8, 9.3], "HSE06-D3(BJ)": [7.0, 9.0, 10.3], "ωB97M-V": [7.8, 9.6, 10.8], "spread": [3.8, 3.1, 2.6]}}}, "fastest_reaction_by_r²SCAN+rVV10_at_250_C": {"equation": "O–H* + Ru(EtCp)₂ → O–Ru(EtCp)* + EtCpH", "doubts": ["Some of these results are doubtful; see the notes after them."], "sort": "exchange of its EtCp with the face's O–H", "lengths_at_its_top_Å": {"O–H, parting": 1.24, "H–C, forming": 1.35, "Ru–O, forming": 2.17}, "reaction_energy_with_the_by_product_in_the_gas_eV": {"r²SCAN+rVV10": 1.98, "rev-vdW-DF2": 1.89, "optB88-vdW": 1.57, "HSE06-D3(BJ)": 1.96, "ωB97M-V": 2.02, "spread": "0.45 eV (23%)"}, "desorption_barrier_of_the_by_product_eV": {"r²SCAN+rVV10": 1.73, "rev-vdW-DF2": 1.62, "optB88-vdW": 1.71, "HSE06-D3(BJ)": 1.57, "ωB97M-V": 1.57, "spread": "0.16 eV (9%)"}, "vibrations": "calculated", "log10_prefactor_per_second_at_250_C": 12.2, "notes_on_the_results": {"doubts": ["A stretch of its way has no located saddle, and a higher one may lie there."]}}}}, "inhibitor_on_the_clean_surfaces": {"W(110)": {"cell": "1.13 nm², 64 atoms before the gas, 3×3 k-points and 510 eV", "whole_molecule": {"held_by": "2 bonds between its S and the face's W", "shortest_distances_Å": {"its S to the face's W": 2.42}, "bader_charge_of_the_bound_molecule_e": -0.22, "binding_energy_eV": {"r²SCAN+rVV10": -2.16, "rev-vdW-DF2": -1.87, "optB88-vdW": -1.83, "spread": "0.33 eV (15%)"}, "vibrations": "calculated", "desorption": {"log10_prefactor_per_second_at_250_C": 18.3, "log10_rate_constant_per_second": {"r²SCAN+rVV10": [-6.5, -1.8, 1.4], "rev-vdW-DF2": [-3.0, 1.1, 3.8], "optB88-vdW": [-2.5, 1.5, 4.2], "spread": [4.0, 3.3, 2.8]}}}, "fastest_reaction_by_r²SCAN+rVV10_at_250_C": {"equation": "BuSH → SBu* + H*, by S–H scission", "doubts": ["Some of these results are doubtful; see the notes after them."], "sort": "scission of its S–H bond", "bader_charge_of_the_gas's_atoms_at_its_end_e": -1.09, "reaction_energy_eV": {"r²SCAN+rVV10": -3.86, "rev-vdW-DF2": -3.41, "optB88-vdW": -3.32, "spread": "0.54 eV (14%)"}, "vibrations": "calculated", "notes_on_the_results": {"doubts": ["No barrier was found on the path to its product, so its rate is an upper limit."]}}, "other_reactions": [{"equation": "BuSH → C₄H₉* + S* + H*, in which further bonds part too", "doubts": ["Some of these results are doubtful; see the notes after them."], "r²SCAN+rVV10": {"reaction_energy_eV": -5.55}, "notes_on_the_results": {"doubts": ["Bonds other than its own changed too, and the energies include that.", "A path with a saddle 0.62 eV lower was passed over, for its poorer product or its other stages.", "Its reaction energy is that of a lower form of the product, to which no way was calculated."]}}]}, "SiOCH": {"cell": "1.45 nm², 109 atoms before the gas, 1×1 k-points and 540 eV", "whole_molecule": {"held_by": "1 hydrogen bond between its S and the face's H and 1 hydrogen bond between its H and the face's O", "shortest_distances_Å": {"its S to the face's H": 2.22, "its H to the face's O": 2.27}, "bader_charge_of_the_bound_molecule_e": 0.06, "binding_energy_eV": {"r²SCAN+rVV10": -0.76, "rev-vdW-DF2": -0.75, "optB88-vdW": -0.96, "HSE06-D3(BJ)": -0.87, "ωB97M-V": -0.77, "spread": "0.21 eV (28%)"}, "vibrations": "calculated", "desorption": {"log10_prefactor_per_second_at_250_C": 16.9, "log10_rate_constant_per_second": {"r²SCAN+rVV10": [9.3, 10.8, 11.7], "rev-vdW-DF2": [9.4, 10.8, 11.8], "optB88-vdW": [6.8, 8.8, 10.1], "HSE06-D3(BJ)": [7.9, 9.6, 10.8], "ωB97M-V": [9.1, 10.6, 11.6], "spread": [2.6, 2.0, 1.7]}}}, "fastest_reaction_by_r²SCAN+rVV10_at_250_C": {"equation": "OH* + BuSH → SBu* + H₂O", "sort": "condensation of its S–H with the face's O–H group", "lengths_at_its_top_Å": {"S–H, parting": 1.76, "Si–O, parting": 1.8, "H–O, forming": 1.11, "Si–S, forming": 2.4}, "reaction_energy_with_the_by_product_in_the_gas_eV": {"r²SCAN+rVV10": 0.29, "rev-vdW-DF2": 0.25, "optB88-vdW": 0.14, "HSE06-D3(BJ)": 0.13, "ωB97M-V": 0.24, "spread": "0.16 eV (55%)"}, "desorption_barrier_of_the_by_product_eV": {"r²SCAN+rVV10": 0.32, "rev-vdW-DF2": 0.26, "optB88-vdW": 0.31, "HSE06-D3(BJ)": 0.26, "ωB97M-V": 0.28, "spread": "0.06 eV (19%)"}, "vibrations": "calculated and estimated", "log10_prefactor_per_second_at_250_C": 11.5}, "other_reactions": [{"equation": "BuSH → SBu* + H*, by S–H scission, opening one of the face's Si–O bonds", "r²SCAN+rVV10": {"reaction_energy_eV": -0.4}, "notes_on_the_results": {"doubts": ["At 250 °C its product mostly falls back."]}}]}}, "inhibitor_layers": {"W(110)": {"form": "a layer of C₄H₉S from BuSH, held by S–W bonds (BuSH → C₄H₉S* + ½ H₂)", "molecules_in_the_cell": 9, "molecules_per_nm2": 6.1, "height_Å": 8.1, "bonds_to_the_face": {"S–W": {"for_each_molecule": 2.9, "mean_Å": 2.48}}, "share_of_the_face_hidden_from_above": 0.99, "widest_opening_from_above_Å": 0.4, "widest_opening_with_one_missing_Å": 3.0, "energy_of_adding_the_first_eV": {"r²SCAN+rVV10": -2.84, "rev-vdW-DF2": -2.58, "optB88-vdW": -2.56, "spread": "0.28 eV (10%)"}, "loss_by_heat": {"equation": "C₄H₉S* → C₄H₉* + S*", "doubts": ["Some of these results are doubtful; see the notes after them."], "vibrations": "calculated and estimated", "notes_on_the_results": {"doubts": ["By r²SCAN+rVV10 at 250 °C its product mostly falls back, so its rate of crossing is an upper limit on its decomposing by this path.", "In C₄H₉S* → C₄H₉* + S* nothing was followed to the gas. Its products were reached by no joined path, and may still lie far above their lowest places. So the molecule may decompose nearly as fast as it crosses that top.", "Its reaction energy is that of a lower form of the product, to which no way was calculated.", "The layer is crowded, in that its weakest molecule gains 0.6 eV less than a lone one in r²SCAN+rVV10. Any one molecule's loss can relieve that, so a fast loss may only thin the layer."]}}, "loss_by_H₂": {"equation": "C₄H₉S* + H₂ → BuSH + H*", "doubts": ["Some of these results are doubtful; see the notes after them."], "note": "In r²SCAN+rVV10 its top is crossed far faster than this, and the rate is set by the escape of what leaves.", "reaction_energy_with_the_by_product_in_the_gas_eV": {"rev-vdW-DF2": 2.11, "optB88-vdW": 2.34}, "vibrations": "calculated", "notes_on_the_results": {"doubts": ["Its path passes through a minimum at -1.21 eV in r²SCAN+rVV10, and its rate includes the wait there, with another state's vibrations standing in for that minimum's.", "Another proposed path, which might be lower, came to nothing in DFT.", "A stretch of its way has no located saddle, and a higher one may lie there.", "This is of H₂'s binding. No bound state of the whole molecule was found.", "The layer is crowded, in that its weakest molecule gains 0.6 eV less than a lone one in r²SCAN+rVV10. Any one molecule's loss can relieve that, so a fast loss may only thin the layer."]}}}, "SiOCH": {"no_layer": "No layer was built, since by r²SCAN+rVV10 the whole molecule leaves within a second even at 100 °C, and no reaction that was found would leave a lasting product within an hour at 1 kPa and up to 400 °C."}}, "precursor_on_a_full_layer": {"W(110)": {"note": "These take the layer as given, though r²SCAN+rVV10 doesn't show it to stay at 150 or 250 or 350 °C.", "cell": "1.48 nm², with 210 atoms in the slab and its layer, 2×2 k-points and a cutoff of 510 eV", "whole_molecule": {"held_by": "no bond or hydrogen bond, going by distances", "shortest_distances_Å": {"its H to an inhibitor's H": 2.2}, "height_of_its_Ru_above_the_undisturbed_layer's_highest_heavy_atom_Å": 4.0, "bader_charge_of_the_bound_molecule_e": 0.0, "binding_energy_eV": {"r²SCAN+rVV10": -0.45, "rev-vdW-DF2": -0.4, "optB88-vdW": -0.61, "spread": "0.21 eV (47%)"}, "vibrations": "estimated", "desorption": {"log10_rate_constant_per_second": {"r²SCAN+rVV10": ["at once", "at once", "at once"], "rev-vdW-DF2": ["at once", "at once", "at once"], "optB88-vdW": [12.3, "at once", "at once"]}}}}}, "precursor_on_a_layer_with_one_molecule_missing": {"W(110)": {"note": "These take the layer as given, though r²SCAN+rVV10 doesn't show it to stay at 150 or 250 or 350 °C.", "cell": "1.48 nm², with 196 atoms in the slab and its layer, 2×2 k-points and a cutoff of 510 eV", "whole_molecule": {"held_by": "no bond or hydrogen bond, going by distances", "shortest_distances_Å": {"its H to an inhibitor's H": 2.33}, "height_of_its_Ru_above_the_undisturbed_layer's_highest_heavy_atom_Å": 3.3, "bader_charge_of_the_bound_molecule_e": 0.0, "binding_energy_eV": {"r²SCAN+rVV10": -0.59, "rev-vdW-DF2": -0.53, "optB88-vdW": -0.79, "spread": "0.26 eV (44%)"}, "vibrations": "estimated", "desorption": {"log10_rate_constant_per_second": {"r²SCAN+rVV10": [12.5, "at once", "at once"], "rev-vdW-DF2": ["at once", "at once", "at once"], "optB88-vdW": [10.1, 11.7, 12.7]}}}, "fastest_reaction_by_r²SCAN+rVV10_at_250_C": {"equation": "Ru(EtCp)₂ → C₁₄H₁₇Ru* + H*, by C–H scission", "doubts": ["Some of these results are doubtful; see the notes after them."], "sort": "scission of one of its C–H bonds", "lengths_at_its_top_Å": {"C–H, parting": 1.61}, "reaction_energy_eV": {"r²SCAN+rVV10": 0.47, "rev-vdW-DF2": 0.74, "optB88-vdW": 0.33, "spread": "0.41 eV (87%)"}, "vibrations": "estimated", "log10_prefactor_per_second_at_250_C": 12.2, "notes_on_the_results": {"doubts": ["By r²SCAN+rVV10 at 250 °C its H could return within a second, so its rate holds only if that H is carried off.", "Its saddle wasn't followed down to the reactants and the products.", "The search met a form of the layer that lies 0.20 eV below the one that it was given, and its energies count from that."]}}, "notes_on_the_results": {"doubts": ["The search met a form of the layer that lies 0.20 eV below the one that it was given, and its energies count from that."]}}}, "comparison": {"about": "These are calculated steps on ideal slabs, and no forecast of whether or where a film grows, even where the methods agree. A rule that we built on such steps called 22 of 50 published cases of selective deposition rightly (44%), where always saying “no selectivity” gets 25. What follows comes from the same states as the rates above. The precursor's uptake is how often an empty site gains it for at least a second. Where the bound molecule stays that long, every collision is assumed to count, less any that a calculated saddle before that state turns back. Otherwise it's the collisions times the chance of its likeliest reaction that leaves its central atom there. It has a range where a product can fall back or carry that atom off, or where the whole molecule, if it ignored its neighbours, would fill most sites but leaves within a second, as the further step that uses that state up takes a second or no time. Where r²SCAN+rVV10 has a by-product leave within that second, its calculated exit is the further step, and gives no range. By our own criterion the inhibitor stays where a lone molecule takes the layer's form within 100 s at 100 Pa, and then can't return to the gas within a second. A form that loses an H to a metal, or an acidic one to a bare metallic nitride's N or a metal's adsorbed O (whose hop to the metal is assumed), stays instead unless it's over 0.2 eV uphill in free energy, with that H adsorbed or gone as H₂ at 0.1 Pa, and always where we lack the H's energy. The layer is then taken to be complete, unless heat removes one of its molecules, or takes one over the top of a scission on a metal (other than a β hydrogen's), within a second, which may only thin it, and the precursor then has no rate. Nor has it where a form that wouldn't last crosses such a top, or loses one of two fragments other than H, sooner than it returns to the gas. Otherwise, where no form stays the surface is taken to be clean, though a few molecules may still break there, and where only another form does, whose layer wasn't calculated, the precursor has no rate. A layer is full by our own cut-off on what a further molecule gains, and a missing molecule's site is as it was before the inhibitor came. Further bonds, cross-links and reactions of a molecule's leftover ligands are left out, and only a few sorts of loss were searched. A form that has given off a by-product is assumed not to return, though on a hydroxylated oxide it might, by taking a neighbouring OH's proton.", "the_inhibitor's_fate": {"W(110)": {"r²SCAN+rVV10": ["thins or decomposes", "thins or decomposes", "thins or decomposes"], "rev-vdW-DF2": ["thins or decomposes", "thins or decomposes", "thins or decomposes"], "optB88-vdW": ["thins or decomposes", "thins or decomposes", "thins or decomposes"]}, "SiOCH": {"r²SCAN+rVV10": ["reacts too slowly to stay", "reacts too slowly to stay", "reacts too slowly to stay"], "rev-vdW-DF2": ["reacts too slowly to stay", "reacts too slowly to stay", "reacts too slowly to stay"], "optB88-vdW": ["reacts too slowly to stay", "reacts too slowly to stay", "reacts too slowly to stay"], "HSE06-D3(BJ)": ["reacts too slowly to stay", "reacts too slowly to stay", "reacts too slowly to stay"], "ωB97M-V": ["reacts too slowly to stay", "reacts too slowly to stay", "reacts too slowly to stay"]}}, "log10_of_the_precursor's_uptake_on_W(110)_over_that_on_SiOCH": {"without the inhibitor": {"r²SCAN+rVV10": ["18.8 to 22.8", 18.6, 15.6], "rev-vdW-DF2": ["19.1 to 22.0", 17.8, 15.0], "optB88-vdW": ["14.4 to 18.1", 14.7, 12.4], "spread": [4.7, 3.9, 3.2]}}, "at_250_C": {"without the inhibitor": "By r²SCAN+rVV10, on W(110) the precursor binds by 4.4 eV and stays, and is assumed to be taken up at every collision, which is an upper limit, as any barrier on its way in is left out. On W(110) its bound state already has a bond far longer than in the gas, and so is partly reacted. On SiOCH the precursor is taken up by reacting (O–H* + Ru(EtCp)₂ → O–Ru(EtCp)* + EtCpH), at under 10^-10 s⁻¹. On SiOCH part of that reaction's way has no calculated top, so the rate may be too high. Its calculated uptake is at least tenfold faster on W(110) by all 3 methods."}}, "run_times": {"about": "Measured hours of all the calculations that this pair draws on, most of which other records share. A card is a GPU.", "programs": ["dft", "dft", "PET-MAD-S 1.6.0", "simple-dftd3 1.7"], "r²SCAN+rVV10": {"core_hours": 1896.5, "card_hours": 0.04}, "rev-vdW-DF2": {"core_hours": 217.35}, "optB88-vdW": {"core_hours": 188.45}, "HSE06-D3(BJ)": {"core_hours": 0.17, "card_hours": 0.06}, "ωB97M-V": {"core_hours": 0.43, "card_hours": 0.14}, "searches, and other runs": {"core_hours": 554.84, "card_hours": 0.19}}}